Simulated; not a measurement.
{"formula": "Mg8IrSn2", "space_group": "Immm", "property": "Mössbauer parameters", "of": {"nucleus": "119Sn"}, "method": {"name": "r²SCAN", "program": "dft", "known_error": "In our tests its isomer shifts missed 27 measured ones by 0.12 mm/s on average, and its splittings were typically a quarter off, and too large for tin(II)."}, "notes": ["The parameters are for atoms at rest. Velocities are for the γ ray of 23.87 keV. The splitting has the sign of eQVzz, for the excited level's tabulated quadrupole moment Q of −132 mb (Stone, IAEA, INDC(NDS)-0833, 2021).", "The isomer shift is against CaSnO₃ or SnO₂, from the density at the nucleus by a straight line that is fitted to the measured shifts of 27 sites. How well it ranks similar crystals hasn't been tested.", "Spin–orbit coupling is left out, which can move the gradients at and beside Ir and Sn. In our tests it moved some heavy elements' by next to nothing, and Bi's in Bi₂Se₃ by over half.", "Where the asymmetry is near 1, the signs and Vzz's axis say little."], "values": {"sites": {"Sn": {"isomer_shift_mm_per_s": 1.95, "quadrupole_splitting_mm_per_s": -0.28, "Vzz_1e21_V_per_m2": 3.05, "asymmetry": 0.84, "Vzz_axis": "along b"}}}, "structure": {"cell": {"a": 4.711, "b": 6.898, "c": 14.314}, "sites": [["Mg", "4g", 0, 0.2252, 0], ["Mg", "4i", 0, 0, 0.174], ["Mg", "8l", 0, 0.2428, 0.3663], ["Ir", "2b", 0, 0.5, 0.5], ["Sn", "4j", 0.5, 0, 0.3205]], "relaxed_in": "r²SCAN", "starting_structure": "a calculated one from the Alexandria database"}, "ground_state": {"method": "r²SCAN", "program": "dft", "energy_above_hull_meV_per_atom": 52, "magnetic_order": "none"}, "notes_on_the_results": {"notes": ["At Sn, a coarser mesh of k-points changes the quadrupole splitting by 0.02 mm/s.", "By Löwdin's projections, Sn's valence shell holds 1.78 s and 4.43 p electrons, of which the p orbital along the axis of Vzz holds 1.48 electrons, and the two across it 1.48 each on average. These counts move charge from anions to cations, so they compare only between sites with like neighbours, and to about 0.03 electron. In our tests an imbalance of under 0.2 electron followed the gradient poorly. In a few test crystals an s electron was worth about +3.6 mm/s of shift, and a p electron −0.4.", "The remaining notes are on the crystal's structure and ground state.", "The crystal's relaxation began in space group C2/m with 11 atoms in the primitive cell, and ended within 0.03 Å of the higher symmetry of space group Immm."]}, "run_times": {"this_property": ["r²SCAN single point with electric field gradients, 2 runs (11 atoms): 9 s (432 k-points) and 13 s (960 k-points) on 16 vCPUs (AMD EPYC).", "r²SCAN single point (11 atoms, 432 k-points): 12 s on 16 vCPUs (AMD EPYC).", "Together these used 9.1 vCPU-minutes."]}}